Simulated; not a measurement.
{"formula": "K6PtAs2", "space_group": "R-3m", "property": "band gap", "method": {"name": "HSE06, without phonons or spin–orbit coupling, but for the values that name the coupling", "program": "dft", "known_error": "In our tests on nine compounds of Pd, Pt or Ir without moments, none an oxide, fluoride or chloride, HSE06 missed the measured gap by 0.3 eV on average, either way."}, "notes": ["The change that spin–orbit coupling makes to the gap is from HSE06 made self-consistent with it.", "Coordinates of k are in the reciprocal axes of the conventional cell."], "caution": "Some of these results are doubtful; see the notes after them.", "structure": {"cell": {"a": 5.64, "c": 30.318}, "sites": [["K", "6c", 0, 0, 0.1902], ["K", "6c", 0, 0, 0.3006], ["K", "6c", 0, 0, 0.411], ["Pt", "3a", 0, 0, 0], ["As", "6c", 0, 0, 0.0828]], "relaxed_in": "r²SCAN+rVV10", "starting_structure": "a calculated one from the Alexandria database"}, "values": {"band_gap_eV": 0.36, "gap_type": "indirect", "valence_top_at": "zone-boundary point k = (0.5, 0, 0.5)", "conduction_bottom_at": "Γ", "least_direct_gap_eV": 0.4, "least_direct_gap_at": "Γ", "band_gap_with_spin_orbit_eV": 0.28, "gap_type_with_spin_orbit": "direct, or nearly so", "least_direct_gap_with_spin_orbit_eV": 0.28}, "ground_state": {"method": "r²SCAN+rVV10", "program": "dft", "energy_above_hull_meV_per_atom": 23, "band_gap_eV": 0.0, "band_gap_with_spin_orbit_eV": 0.0, "magnetic_order": "none"}, "notes_on_the_results": {"notes": ["In so narrow a gap the coupling may have inverted the bands, which this calculation doesn't check.", "The remaining notes are on the crystal's structure and ground state.", "The ground state's bands, in r²SCAN+rVV10, touch or overlap only slightly, and that functional can close a real gap."]}, "run_times": {"this_property": ["HSE06 single point with band energies, 6 runs (9 atoms): from 19 s (49 k-points, bands at 3 k-points) to 33 s (64 k-points, bands at 3 k-points) on 16 vCPUs, summing to 2.5 min.", "HSE06+SOC single point with band energies, 3 runs (9 atoms, 49 k-points): from 60 s (bands at 1 k-point) to 2.5 min (bands at 3 k-points) on 32 vCPUs, summing to 5.4 min.", "Together these used 3.6 vCPU-hours."]}}